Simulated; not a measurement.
{"formula": "Ca2NiZn", "space_group": "R3m", "property": "optical response and colour of a metal", "method": {"name": "r²SCAN+rVV10", "program": "dft", "known_error": "In our tests on 21 metals, its reflectance near 633 nm missed the measured one by 4 percentage points in the median, but by 19 to 28 in copper, TiN and AuAl₂, and in an earlier test by 38 in VN."}, "notes": ["The spectrum is that of independent particles, without local fields or spin–orbit coupling. The free electrons' damping isn't calculated, but taken as 0.1 eV. The transitions between bands are smeared by 0.1 eV, and their lifetimes, which would smooth peaks and dips, are left out.", "A reflectance is a flat surface's at normal incidence, and the colour is that of its mirror reflection in daylight. They and ε are means over polarisations. The film is free-standing and has that mean ε, and the sunlight is AM1.5G. The sphere is far smaller than the wavelength, and a value for a range is a mean over photon energy.", "Local fields would change ε most for light polarised perpendicular to its layers.", "The lowest plasmon is taken as the first energy at which ε₁ rises through zero with an ε₂ under 2, or under 5 if that zero is sharp. The strongest peak of energy loss can lie far higher."], "values": {"unscreened_plasma_energy_of_free_electrons_eV": 4.49, "least_unscreened_plasma_energy_over_polarisations_eV": 4.36, "polarisation_of_plasmon_and_onset": "none, as they are those of the mean ε", "lowest_plasmon_eV": 4.87, "interband_onset_eV": null, "width_of_clear_window_above_plasmon_eV": 0.0, "reflectance_percent": {"450 nm": 57, "550 nm": 63, "633 nm": 61, "650 nm": 62}, "permittivity_at_633_nm": {"ε1": -8.4, "ε2": 10}, "interband_ε2": {"0.5 eV": 77, "0.75 eV": 23, "1 eV": 12, "1.25 eV": 16, "1.5 eV": 13, "2 eV": 9.8, "3 eV": 4.5, "5 eV": 2.2}, "plasmonic_quality_−ε1/ε2_at_633_nm": 0.82, "colour_CIELAB": {"L*": 83, "a*": -3, "b*": 4, "C*": 5}, "sunlight_absorbed_by_an_opaque_piece_percent": 32, "daylight_through_a_10_nm_film_percent": 42, "width_of_hyperbolic_range_eV": 0.0, "absorption_of_a_small_sphere_in_water_um2_per_um3": {"400 to 700 nm": 35, "700 to 1350 nm": 8.6}, "mean_interband_ε2_from_800_to_2500_nm": 22}, "structure": {"cell": {"a": 4.107, "c": 21.632}, "sites": [["Ca", "3a", 0, 0, 0], ["Ca", "3a", 0, 0, 0.1754], ["Ni", "3a", 0, 0, 0.4206], ["Zn", "3a", 0, 0, 0.7545]], "relaxed_in": "r²SCAN+rVV10", "starting_structure": "a calculated one from the Alexandria database"}, "ground_state": {"method": "r²SCAN+rVV10", "program": "dft", "energy_above_hull_meV_per_atom": 15, "magnetic_order": "none"}, "notes_on_the_results": {"notes": ["The free electrons' plasma energy is 4.49 eV (4.6 across c and 4.4 along c). With the transitions between bands, the lowest plasmon lies at 4.87 eV, where the mean ε₁ rises through zero and ε₂, with the free electrons' part, is 1.9. By axis, the lowest plasmons are: 7.34 eV (a zero at 5.42 eV is too damped) across c and 4.46 eV (a zero at 3.20 eV is too damped) along c.", "Up to 8 eV, the mean ε₂ of the transitions between bands has a local peak of 2.8 at 5.6 eV. It is already over 1 at 0.3 eV, the lowest energy that is looked at, so no onset is given. It is over 1 at the plasmon, so no clear window, in which it would stay under 1, opens there.", "At 633 nm, by axis, ε is −11 + 12i across c and −2.4 + 7.1i along c. Depending on the polarisation, it reflects 69% across c and 45% along c, a contrast of 24 points.", "Between 0.5 and 5 eV, a small sphere of it in water absorbs with its most prominent peak at 4.15 eV, where its cross-section for each volume is 206 μm² per μm³ and ε is −3.0 + 1.5i for the polarisation that absorbs most. The sphere's plasmon needs ε₁ near −3.5 and a small ε₂.", "From 4.46 eV to 5.41 eV, ε₁ is negative for one polarisation and positive for another, and that is the widest of several such stretches. But to count as hyperbolic it has to be larger in size than ε₂ in both, and no such range is 0.05 eV wide. Within that stretch it comes nearest at 4.86 eV, where ε is −0.34 + 1.5i across c and 0.60 + 2.7i along c."]}, "run_times": {"this_property": ["r²SCAN+rVV10 single point with independent-particle optics (4 atoms, 578 k-points, 289-point k-mesh for the optics, 71 bands, k·p interpolation between the k-points): 50 s on 4 vCPUs (Intel Xeon)."]}}